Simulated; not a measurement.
{"formula": "RbGdZnTe3", "space_group": "Cmcm", "property": "effective masses", "method": {"name": "r²SCAN+rVV10 without spin–orbit coupling or phonons, as the bare bands' conductivity masses, averaged over each edge's carriers at 300 K", "program": "The DFT code and BoltzTraP2 26.3.1", "known_error": "We have no test on magnets, whose masses depend strongly on the functional."}, "notes": ["A carrier's mass is the harmonic mean over directions.", "The distance to the next band is the least at one k-point, among the states within 0.1 eV of the edge.", "Spin–orbit coupling on its heavy atoms can change the masses markedly.", "The moments are held in their order, which a real crystal may have lost at 300 K. Another order, even of nearly the same energy, can halve or double a heavy mass.", "The remaining notes are on the crystal's structure and ground state.", "The gap in r²SCAN+rVV10 is typically 20 to 30% too narrow, by our tests.", "With spin–orbit coupling a gap in r²SCAN+rVV10 is usually too narrow, so it needn't be nearer the real one than the gap without.", "r²SCAN+rVV10 can choose the wrong magnetic order, or give one to a crystal that really has none."], "caution": "Some of these results are doubtful; see the notes after them.", "values": {"electron_mass_mₑ": 2.8, "electron_masses_by_direction_mₑ": {"along a": 1.4, "along c": 3.5, "along b": 12}, "electron_density_of_states_mass_mₑ": 2.9, "effective_density_of_conduction_states_at_300_K_per_cm3": 1.2e+20, "distance_to_the_next_conduction_band_of_its_spin_eV": 0.0, "hole_mass_mₑ": 0.51, "hole_masses_by_direction_mₑ": {"along a": 0.2, "along b": 2.0, "along c": 2.0}, "hole_density_of_states_mass_mₑ": 0.84, "effective_density_of_valence_states_at_300_K_per_cm3": 1.9e+19, "distance_to_the_next_valence_band_of_its_spin_eV": 0.06}, "structure": {"cell": {"a": 4.402, "b": 15.936, "c": 11.69}, "sites": [["Rb", "4c", 0, 0.2531, 0.25], ["Gd", "4a", 0, 0, 0], ["Zn", "4c", 0, 0.539, 0.25], ["Te", "4c", 0, 0.9357, 0.25], ["Te", "8f", 0, 0.3705, 0.5614]], "relaxed_in": "r²SCAN+rVV10", "starting_structure": "a calculated one, made by putting other elements into a structure from the Materials Project or the Crystallography Open Database and relaxing it with the learned potential PET-OMat"}, "ground_state": {"method": "r²SCAN+rVV10", "program": "dft", "energy_above_hull_meV_per_atom": 0, "magnetic_order": "antiferromagnetic"}, "notes_on_the_results": {"notes": ["HSE06 puts a band edge in another valley, so the masses may differ from these.", "The magnetic cell is twice as large as the crystal's primitive cell. That folds the bands, so the next band can be the same one, brought from another wavevector.", "The remaining notes are on the crystal's structure and ground state.", "The ground state's band edges weren't searched for again with spin–orbit coupling, so its gap with that may be too wide."]}, "run_times": {"this_property": ["r²SCAN+rVV10 single point with band energies, 6 runs (24 atoms, 72 k-points, spin-polarised): from 62 s (bands at 26 k-points) to 6.5 min (bands at 320 k-points) on 16 vCPUs (Intel Xeon), summing to 24 min.", "BoltzTraP2, band interpolation and Boltzmann transport (24 atoms, 42 bands, 692 irreducible k-points): 30 s on 4 vCPUs (AMD EPYC).", "Together these used 6.3 vCPU-hours."]}}